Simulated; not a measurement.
{"formula": "CaGaAs", "space_group": "Cmcm", "property": "optical response and colour of a metal", "method": {"name": "r²SCAN", "program": "dft", "known_error": "In our tests on 21 metals, its reflectance near 633 nm missed the measured one by 4 percentage points in the median, but by 19 to 28 in copper, TiN and AuAl₂, and in an earlier test by 38 in VN."}, "notes": ["The spectrum is that of independent particles, without local fields or spin–orbit coupling. The free electrons' damping isn't calculated, but taken as 0.1 eV. The transitions between bands are smeared by 0.1 eV, and their lifetimes, which would smooth peaks and dips, are left out.", "A reflectance is a flat surface's at normal incidence, and the colour is that of its mirror reflection in daylight. They and ε are means over polarisations. The film is free-standing and has that mean ε, and the sunlight is AM1.5G. The sphere is far smaller than the wavelength, and a value for a range is a mean over photon energy."], "caution": "Some of these results are doubtful; see the notes after them.", "values": {"unscreened_plasma_energy_of_free_electrons_eV": null, "polarisation_of_plasmon_and_onset": "none, as they are those of the mean ε", "lowest_plasmon_eV": null, "interband_onset_eV": null, "reflectance_percent": {"450 nm": 45, "550 nm": 39, "633 nm": 37, "650 nm": 37}, "permittivity_at_633_nm": {"ε1": 15, "ε2": 5.4}, "interband_ε2": {"0.5 eV": 2.3, "0.75 eV": 2.1, "1 eV": 2.0, "1.25 eV": 2.1, "1.5 eV": 3.4, "2 eV": 5.5, "3 eV": 19, "5 eV": 10}, "colour_CIELAB": {"L*": 69, "a*": 0, "b*": -6, "C*": 6}, "sunlight_absorbed_by_an_opaque_piece_percent": 63, "daylight_through_a_10_nm_film_percent": 38, "width_of_hyperbolic_range_eV": 0.0, "absorption_of_a_small_sphere_in_water_um2_per_um3": {"400 to 700 nm": 5.8, "700 to 1350 nm": 1.5}, "mean_interband_ε2_from_800_to_2500_nm": 2.3}, "structure": {"cell": {"a": 3.891, "b": 15.917, "c": 4.558}, "sites": [["Ca", "4c", 0, 0.1677, 0.25], ["Ga", "4c", 0, 0.9642, 0.25], ["As", "4c", 0, 0.3574, 0.25]], "relaxed_in": "r²SCAN", "starting_structure": "a guess, made by putting other elements into another crystal's structure, and relaxing or resizing it with learned potentials"}, "ground_state": {"method": "r²SCAN", "program": "dft", "energy_above_hull_meV_per_atom": 0, "magnetic_order": "none"}, "notes_on_the_results": {"notes": ["In this method it is a semimetal, whose few free carriers depend on how the Fermi level is smeared. Their plasma energy comes out about 1.1 eV (0.7 along a, 0.8 along b and 1.6 along c), which is too rough to count as a value, and the plasmon gets none either.", "Up to 8 eV, the mean ε₂ of the transitions between bands has a local peak of 20 at 3.2 eV. It is already over 1 at 0.3 eV, the lowest energy that is looked at, so no onset is given.", "At 633 nm, depending on the polarisation, it reflects 40% along a, 39% along b and 32% along c, a contrast of 8 points.", "The absorption of a small sphere of it in water has no strong, clear peak between 0.5 and 5 eV, but rises to 50 μm² per μm³ by 5 eV. The sphere's plasmon needs ε₁ near −3.5 and a small ε₂.", "From 3.69 eV to 4.63 eV, ε₁ is negative for one polarisation and positive for another, and that is the widest of several such stretches. But to count as hyperbolic it has to be larger in size than ε₂ in both, and no such range is 0.05 eV wide. Within that stretch it comes nearest at 4.52 eV, where ε is −2.2 + 10i along a, 1.9 + 13i along b and −0.09 + 9.6i along c.", "The remaining notes are on the crystal's structure and ground state.", "An estimate puts this formula's other structure higher. It rests on a stored DFT result in the DFT code's r²SCAN+rVV10, shifted by a fit to the scale of the DFT code's r²SCAN. Only the shift depends on a structure that a learned potential relaxed."]}, "run_times": {"this_property": ["r²SCAN single point with independent-particle optics (6 atoms, 450 k-points, 50 empty bands): 13 min on 4 vCPUs (AMD EPYC)."]}}